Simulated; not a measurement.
{"formula": "Ca3LaSb3", "space_group": "P2_13", "property": "relaxed structure and formation energy", "method": {"name": "r²SCAN+rVV10", "program": "dft"}, "notes": ["A learned potential took the relaxation's first steps, and DFT finished it. No distortion of lower symmetry was looked for, except any that an order of spins or orbitals brings, so the crystal may be unstable against one.", "The values with spin–orbit coupling rest on a further run, with no atom moved. All the others leave it out.", "The hull is built from a list of measured and predicted phases of these elements, in the same method. Most of those were relaxed by a learned potential and then loosely by DFT, which in a few left the potential's cell as it was.", "A label such as Ca1 counts that element's sites, in the structure's order.", "The formation energy is relative to fcc Ca, double hcp La and rhombohedral Sb.", "Without spin–orbit coupling, a narrow gap in r²SCAN+rVV10 of a compound of Sb, Te, Hg or Tl can be too wide as well as too narrow.", "With spin–orbit coupling a gap in r²SCAN+rVV10 is usually too narrow, so it needn't be nearer the real one than the gap without."], "caution": "Some of these results are doubtful; see the notes after them.", "structure": {"cell": {"a": 9.532}, "sites": [["Ca", "4a", 0.0711, 0.0711, 0.0711], ["Ca", "4a", 0.5744, 0.5744, 0.5744], ["Ca", "4a", 0.8204, 0.8204, 0.8204], ["La", "4a", 0.3194, 0.3194, 0.3194], ["Sb", "12b", 0.0019, 0.7498, 0.1233]], "relaxed_in": "r²SCAN+rVV10", "before_relaxation": {"source": "a calculated one from the Alexandria database", "space_group": "P2_13", "cell": {"a": 9.597}, "sites": [["Ca", "4a", 0.071, 0.071, 0.071], ["Ca", "4a", 0.5739, 0.5739, 0.5739], ["Ca", "4a", 0.8203, 0.8203, 0.8203], ["La", "4a", 0.3184, 0.3184, 0.3184], ["Sb", "12b", 0.0019, 0.7499, 0.1225]]}}, "values": {"formation_energy_eV_per_atom": -1.324, "energy_above_hull_meV_per_atom": 0, "cohesive_energy_eV_per_atom": 4.08, "band_gap_eV": 1.05, "gap_is_direct": false, "least_direct_gap_eV": 1.07, "density_g_per_cm3": 4.79, "volume_Å3_per_atom": 30.94, "magnetic_order": "none", "formation_energy_with_spin_orbit_eV_per_atom": -1.325, "band_gap_with_spin_orbit_eV": 0.87, "least_direct_gap_with_spin_orbit_eV": 0.9, "dimensions_of_bonding": 3, "is_polar": false, "nearest_neighbours_Å": {"Ca–Sb": 3.15, "La–Sb": 3.18}, "neighbours": {"Ca1": "6 Sb (3 at 3.17 and 3 at 3.45 Å) and 3 Ca at 3.65 Å", "Ca2": "6 Sb (3 at 3.21 and 3 at 3.41 Å) and 3 Ca at 3.65 Å", "Ca3": "6 Sb (3 at 3.15 and 3 at 3.43 Å) and 3 La at 3.68 Å", "La": "6 Sb (3 at 3.18 and 3 at 3.43 Å) and 3 Ca at 3.68 Å", "Sb": "6 Ca at 3.15 to 3.45 Å and 2 La at 3.18 and 3.43 Å"}, "lowest_mixture_of_other_formulas": [{"formula": "Ca16Sb11", "space_group": "P-42_1m", "share_of_atoms": 0.551, "formation_energy_eV_per_atom": -1.224, "structure_is_from": "Alexandria"}, {"formula": "LaSb", "space_group": "Fm-3m", "share_of_atoms": 0.286, "formation_energy_eV_per_atom": -1.52, "structure_is_from": "the Materials Project"}, {"formula": "Ca5Sb3", "space_group": "Pnma", "share_of_atoms": 0.163, "formation_energy_eV_per_atom": -1.196, "structure_is_from": "the Materials Project"}], "energy_above_that_mixture_meV_per_atom": -20}, "notes_on_the_results": {"notes": ["An estimate puts this formula's other structure higher. It rests on a stored DFT result in the DFT code's r²SCAN+rVV10. The nearest is in space group R3c, and is estimated to lie about 5 meV per atom higher.", "The relaxed crystal is itself among the listed phases, one from Alexandria.", "No moments survive from a start with parallel spins.", "The band gap is indirect, from Γ to a point near k = (0.17, 0.17, 0.17). At their nearest, the two edges' k-points lie 0.19 Å⁻¹ apart. The least direct gap lies at Γ. Here k is in the reciprocal axes of the conventional cell.", "Its band edges weren't searched for again with spin–orbit coupling, so its gap with that may be too wide."], "on_the_method": {"known_error": "On compounds with a large volume per atom in our tests, it missed measured formation enthalpies by 0.06 eV per atom and volumes by 1.7% on average. Its competing phases and elements may have used any of our builds. Put on one zero, their energies agreed within 0.13 meV per atom in nine of ten, but about one magnetic run in fifty ended in another state."}}, "run_times": {"relaxation_and_ground_state": ["The learned potential PET-MAD, first guess at the structure, which DFT may not use (28 atoms): 13 s on 4 vCPUs (AMD EPYC).", "r²SCAN+rVV10 single point, 2 runs (28 atoms): 15 s (54 k-points) and 17 s (3×3×3 k-mesh, spin-polarised) on 16 vCPUs (AMD EPYC).", "r²SCAN+rVV10 single point (28 atoms, 2×2×2 k-mesh): 19 s on 4 vCPUs (AMD EPYC).", "r²SCAN+rVV10 relaxation (28 atoms, 3×3×3 k-mesh, 5 steps): 23 s on 16 vCPUs (AMD EPYC).", "r²SCAN+rVV10 single point with band energies, 2 runs (28 atoms, 3×3×3 k-mesh): 20 s (bands at 9 k-points) and 37 s (bands at 19 k-points) on 16 vCPUs (AMD EPYC).", "r²SCAN+rVV10+SOC single point with band energies, 2 runs (28 atoms, 2×2×2 k-mesh, bands at 9 k-points): 50 to 52 s each on 16 vCPUs (AMD EPYC).", "Together these used 59 vCPU-minutes."]}}